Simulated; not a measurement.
{"formula": "ZrIrSb", "space_group": "F-43m", "property": "Raman spectrum", "method": {"name": "harmonic modes at Γ, from force constants, Born charges and Raman tensors by perturbation theory in r²SCAN, with Placzek's formula for a powder's areas at 532 nm and 300 K, off resonance", "program": "The DFT code, with our own scripts for the modes, their symmetries and their areas", "known_error": "In our tests on 40 insulators, half of 110 measured Raman lines were met within 1.4%, and nine in ten within 7%; the line of largest area was the one that is measured strongest in 8 of 10 crystals (whose spectra we took from memory), and no efficiency was set against a measured one."}, "notes": ["Strongest means of largest area. Widths aren't calculated, and a narrow line may stand taller.", "Only a few kinds of bond are examined in naming a mode's motion, so it may also stretch others.", "Stability away from Γ wasn't calculated.", "The values leave out spin–orbit coupling.", "The remaining notes are on the crystal's structure and ground state.", "The gap in r²SCAN is typically 20 to 30% too narrow, by our tests.", "With spin–orbit coupling a gap in r²SCAN is usually too narrow, so it needn't be nearer the real one than the gap without."], "caution": "Some of these results are doubtful; see the notes after them.", "values": {"lines_allowed_by_symmetry": 2, "strongest_line_cm-1": 202, "strongest_line_percent_of_area": 78, "strongest_line_efficiency_1e-9_per_cm_per_sr": 4400, "total_efficiency_1e-9_per_cm_per_sr": 5600, "lines": [{"frequency_cm-1": 169, "symmetry": "T2", "area_percent_of_strongest": 29, "kinetic_energy_and_motion": "Sb 59%, Ir 41%; stretches Ir–Sb"}, {"frequency_cm-1": 202, "symmetry": "T2", "area_percent_of_strongest": 100, "kinetic_energy_and_motion": "Zr 77%"}], "optical_modes_by_where_symmetry_allows_them": {"Raman and infrared": "2T2"}, "mean_electronic_permittivity": 14.68}, "structure": {"cell": {"a": 6.33}, "sites": [["Zr", "4a", 0, 0, 0], ["Ir", "4c", 0.25, 0.25, 0.25], ["Sb", "4b", 0.5, 0.5, 0.5]], "relaxed_in": "r²SCAN", "starting_structure": "a calculated one, made by putting other elements into a structure from the Materials Project or the Crystallography Open Database and relaxing it with the learned potential PET-OMat"}, "ground_state": {"method": "r²SCAN", "program": "dft", "energy_above_hull_meV_per_atom": 0, "magnetic_order": "none"}, "notes_on_the_results": {"notes": ["With a least direct gap of only 2.05 eV in r²SCAN, the Raman strengths are rough, and in our test a gap of 1.2 eV gave ZnO the wrong strongest line. They grow fast as a gap narrows, so any error in the gap shows in them, and a laser of 2.33 eV that is near the real gap, or above it, gives other strengths, by resonance.", "Polar modes are given at their transverse frequencies, with only the Raman area that is scattered within about 15 cm⁻¹ of those. Their longitudinal and oblique waves scatter at other frequencies, up to 225 cm⁻¹, and are left out of the lines, the total and the shares."]}, "run_times": {"this_property": ["r²SCAN DFPT Γ-point phonons, permittivity and Born charges with their ground state (3 atoms, 6×6×6 k-mesh, further k-points of its own for the field's response): 10 s on 4 vCPUs (AMD EPYC 9R45).", "r²SCAN DFPT Raman tensors and χ⁽²⁾ with their ground state (3 atoms, 5×5×5 k-mesh, 8×8×8 k-mesh for the density and further k-points of its own for the field's response): 29 s on 16 vCPUs (AMD EPYC).", "Together these used 8.4 vCPU-minutes."]}}